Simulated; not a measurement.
{"formula": "KOs2O6", "space_group": "Fd-3m", "property": "relaxed structure and ground state", "method": {"name": "revPBE+D3", "program": "dft", "in_general": "The crystal is relaxed with density functional theory in a plane-wave PAW code, using revPBE+D3, with spin. That is revPBE, a GGA functional, with the D3(BJ) correction for dispersion forces. DFT starts from a learned potential's guess (PET-MAD or PET-OMat) where that lies near the starting structure, and from the starting structure too where the guess goes far. A few collinear magnetic orders are tried wherever a moment survives, and the relaxation keeps the starting symmetry unless such an order lowers it. All this is at 0 K, for perfectly ordered crystals, without zero-point energy, spin–orbit coupling or a Hubbard U."}, "structure": {"origin_choice": 2, "cell": {"a": 10.156}, "sites": [["K", "8a", 0.125, 0.125, 0.125], ["Os", "16d", 0.5, 0.5, 0.5], ["O", "48f", 0.4337, 0.125, 0.125]], "relaxed_in": "revPBE+D3", "starting_structure": "a measured one from the Crystallography Open Database", "before_relaxation": {"space_group": "Fd-3m", "origin_choice": 2, "cell": {"a": 10.086}, "sites": [["K", "8a", 0.125, 0.125, 0.125], ["Os", "16d", 0.5, 0.5, 0.5], ["O", "48f", 0.436, 0.125, 0.125]]}}, "values": {"volume_Å3_per_atom": 14.55, "density_g_per_cm3": 6.54, "formation_energy_eV_per_atom": -1.097, "band_gap_eV": 0.0, "magnetic_order": "none"}, "measured": ["Measured at an unlisted temperature: a = 10.086 Å (Journal of Solid State Chemistry 179, 336, 2006; COD 1529026). The relaxed volume is 2.1% larger. In the measured cell, the relaxed fractional coordinates put every atom within 0.03 Å of its measured place."], "notes_on_the_results": {"notes": ["Relaxed KOs₂O₆: space group Fd-3m, 18 atoms in the primitive cell, 14.55 Å³ per atom, 6.54 g/cm³", "Neighbours: K has 18 O (6 at 3.14 and 12 at 3.64 Å). Os has 6 O at 1.92 Å [OsO₆ octahedron]. O has 2 Os at 1.92 Å (139° apart) and 3 K (1 at 3.14 and 2 at 3.64 Å). The shortest Os–Os distance is 3.59 Å.", "Formation energy: −1.097 eV per atom, from bcc K (space group Im-3m), hcp Os (space group P6_3/mmc) and O₂ molecules.", "Magnetism: no moments. No lower state came from starting with parallel or opposed spins.", "Band gap (revPBE+D3): none, so it is a metal. The density of states at the Fermi level, averaged over about 0.1 eV, is 0.30 per eV per atom."]}, "run_times": {"this_calculation": ["revPBE+D3 single point, 9 runs: from 5 s (18 atoms, 4×4×4 k-mesh, light settings) to 23 s (36 atoms, 32 k-points, spin-polarised, light settings) on 4 vCPUs, summing to 1.8 min.", "revPBE+D3 relaxation (18 atoms, 6×6×6 k-mesh, 5 steps): 10 s on 4 vCPUs (AMD EPYC).", "revPBE+D3 single point with band energies (18 atoms, 6×6×6 k-mesh, bands at 47 k-points): 12 s on 4 vCPUs (AMD EPYC).", "s-dftd3, D3 dispersion energies at several volumes (18 atoms): 2 s on 4 vCPUs (AMD EPYC).", "Together these used 8.6 vCPU-minutes."]}}